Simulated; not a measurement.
{"formula": "Y2Pt4ZnGe3", "space_group": "P-4m2", "property": "plasma frequency and Fermi velocity", "method": {"name": "r²SCAN", "program": "The DFT code and BoltzTraP2 26.3.1", "known_error": "In our tests on 28 metals, its plasma frequencies missed the measured ones by 13% in the median and were mostly too high, most of all in the magnets Fe and FeSn, at 1.7 and 2.6 times the measured."}, "notes": ["BoltzTraP2 interpolated the bands from 1800 irreducible k-points. The sums over the Fermi surface are at 300 K, without spin–orbit coupling. The plasma frequency is Drude's, unscreened. All electrons are taken to have one mean free path λ, which isn't calculated. Correlations that make electrons heavier are left out."], "values": {"plasma_frequency_eV": 4.46, "rms_fermi_velocity_1e5_m_per_s": 5.57, "resistivity_times_mean_free_path_1e-16_ohm_m2": 14.1, "lowest_plasma_frequency_eV": 3.22, "highest_plasma_frequency_eV": 4.96, "resistivity_times_mean_free_path_along_best_axis_1e-16_ohm_m2": 11.2, "resistivity_times_mean_free_path_along_worst_axis_1e-16_ohm_m2": 28.9}, "structure": {"cell": {"a": 4.203, "c": 10.333}, "sites": [["Y", "2g", 0, 0.5, 0.2537], ["Pt", "1a", 0, 0, 0], ["Pt", "1b", 0.5, 0.5, 0], ["Pt", "2g", 0, 0.5, 0.6348], ["Zn", "1c", 0.5, 0.5, 0.5], ["Ge", "1d", 0, 0, 0.5], ["Ge", "2g", 0, 0.5, 0.8661]], "relaxed_in": "r²SCAN", "starting_structure": "a calculated one from the Alexandria database"}, "ground_state": {"method": "r²SCAN", "program": "dft", "energy_above_hull_meV_per_atom": 23, "magnetic_order": "none"}, "notes_on_the_results": {"notes": ["The plasma frequency is 4.96 eV in the ab plane and 3.22 along c, with a root mean square of 4.46. On their own k-mesh, these sums have 0.45 states per eV and atom at the Fermi level.", "The resistivity times λ is 11.2 × 10⁻¹⁶ Ω m² in the ab plane and 28.9 along c, with a harmonic mean of 14.1."]}, "run_times": {"this_property": ["r²SCAN single point with band energies (10 atoms, 256 k-points, bands at 50 k-points): 29 s on 4 vCPUs (AMD EPYC).", "r²SCAN single point with band energies, 9 runs (10 atoms, 256 k-points): from 15 s (bands at 126 k-points) to 36 s (bands at 900 k-points) on 16 vCPUs (AMD EPYC), summing to 4.0 min.", "BoltzTraP2, band interpolation and Boltzmann transport, 5 runs (10 atoms, 7 bands): from 5 s (50 irreducible k-points) to 27 s (1,800 irreducible k-points) on 4 vCPUs (AMD EPYC), summing to 53 s.", "Together these used 69 vCPU-minutes."]}}